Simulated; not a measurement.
{"material": "amorphous Ge₂Nd₂O₇ on 4H-SiC", "family": "amorphous insulators on GaN and silicon carbide", "design": {"channel": "4H-SiC", "host": "Ge", "guest": "Nd", "share": 0.5, "nitrogen": 0}, "what": "one periodic stack of amorphous Ge₂Nd₂O₇ and 4H-SiC(0001), with two interfaces", "formula": "Nd18C120Ge18H24O75Si120", "method": "Quenched from the melt with the learned potential PET-MAD, and partly relaxed in r²SCAN (our DFT code) with the channel's inner planes held. The barriers use this stack's line-up, HSE06 edges for the channel, and dielectric-dependent PBE0 edges for the vibrating glass. The channel is two mirrored halves, whose backs are capped with hydrogen and face each other across a gap.", "check_against_measurements": {"summary": "Barriers for holes were compared with 18 photoemission values from three groups, mostly of simple oxides on GaN. A change of insulator within one group's values was 0.63 eV off, against 1.03 eV for predicting no change, but among the metal oxides alone it was hardly better than predicting no change. Barriers for electrons failed the same check (1.6 eV off, no better than no change), and oxynitrides, the interface's own dipole and the other properties are unchecked.", "properties": {"barrier for holes": {"bar": "missed, with an error in a change of 0.63 eV, where 0.5 was allowed and predicting no change gives 1.03", "least_change_taken_as_resolved": "0.65 eV"}}, "failed": {"barrier for electrons": "an error in a change of 1.63 eV, against a bar of 0.50 and 1.60 for predicting no change"}}, "known_limit": "Against 12 measured cases on GaN and SiC, ten of this method's conduction edges were within about 0.8 eV, as often high as low. MgO's was about 3 eV too low, and that of an oxide of Al and Ti 1.5 eV too high. So a change in the barrier for electrons between insulators was no better than predicting none. Where our DFT code holds a lanthanide's 4f shell in the core, it uses pslibrary's PAW files with an added f projector. That projector was set by agreement with VASP, so a repeat in VASP isn't wholly independent.", "caveats": ["The learned potential treated Nd as La. DFT has Nd with its 4f shell in the core, so the edges leave out any 4f levels.", "By our own rule, a cell is partly crystallised if its cations' strongest Bragg peak is over half a perfect crystal's. Glassy ones have 0.15 to 0.4 of it, and some lie between.", "The hybrid's gaps of these glasses can miss those of real films by about 2 eV either way. Silica's is 9.9 eV against a measured 8.9 (Afanas'ev and Stesmans, 2000), and MgO's barriers on GaN are 2.3 eV for holes and 0.1 for electrons, against a measured 1.2 and 2.8 (Supardan and colleagues, 2019)."], "quench_ps": 13.8, "partly_crystallised": false, "strongest_bragg_peak_of_the_cations": 0.267, "barriers_ev": {"electrons": null, "holes": null}, "r2scan_gap_at_one_k_point_ev": 0.035, "largest_force_left_ev_angstrom": 0.244, "structure_from_learned_potential": {"lattice_angstrom": [[9.228, 5.328, 0.0], [-9.228, 5.328, 0.0], [0.0, 0.0, 45.819]], "sites_fractional": [["Si", 0.0053, 0.4955, 0.5986], ["Si", 0.1619, 0.837, 0.6002], ["Si", 0.9992, 0.0002, 0.5962], ["Si", 0.173, 0.3328, 0.5943], ["Si", 0.3326, 0.6606, 0.5973], ["Si", 0.3333, 0.1688, 0.5981], ["Si", 0.5096, 0.5062, 0.5995], ["Si", 0.6664, 0.8318, 0.5984], ["Si", 0.4989, 0.0008, 0.5998], ["Si", 0.6714, 0.3355, 0.5998], ["Si", 0.8348, 0.6677, 0.5979], ["Si", 0.8333, 0.1648, 0.5992], ["C", 0.1674, 0.6688, 0.5856], ["C", 0.3318, 0.0001, 0.5853], ["C", 0.1678, 0.1651, 0.5826], ["C", 0.3399, 0.5009, 0.583], ["C", 0.4987, 0.8325, 0.5852], ["C", 0.5032, 0.3356, 0.5853], ["C", 0.6705, 0.6688, 0.5836], ["C", 0.8315, 0.9988, 0.584], ["C", 0.6666, 0.1665, 0.585], ["C", 0.8391, 0.501, 0.5853], ["C", 0.9994, 0.8332, 0.5836], ["C", 0.0027, 0.3312, 0.5837], ["Si", 0.1665, 0.6675, 0.5438], ["Si", 0.333, 0.9999, 0.5439], ["Si", 0.167, 0.1662, 0.5423], ["Si", 0.3354, 0.5006, 0.5426], ["Si", 0.4999, 0.8335, 0.5437], ["Si", 0.5008, 0.3339, 0.5439], ["Si", 0.6672, 0.667, 0.5431], ["Si", 0.8324, 0.9996, 0.5432], ["Si", 0.6662, 0.1665, 0.5439], ["Si", 0.8343, 0.5, 0.5438], ["Si", 0.9998, 0.833, 0.543], ["Si", 0.9997, 0.3328, 0.543], ["C", 0.1667, 0.5, 0.5295], ["C", 0.3333, 0.8333, 0.5295], ["C", 0.1667, 1.0, 0.5295], ["C", 0.3333, 0.3333, 0.5295], ["C", 0.5, 0.6667, 0.5295], ["C", 0.5, 0.1667, 0.5295], ["C", 0.6667, 0.5, 0.5295], ["C", 0.8333, 0.8333, 0.5295], ["C", 0.6667, 1.0, 0.5295], ["C", 0.8333, 0.3333, 0.5295], ["C", 0.0, 0.6667, 0.5295], ["C", 0.0, 0.1667, 0.5295], ["Si", 0.1667, 0.5, 0.4882], ["Si", 0.3333, 0.8333, 0.4882], ["Si", 0.1667, 1.0, 0.4882], ["Si", 0.3333, 0.3333, 0.4882], ["Si", 0.5, 0.6667, 0.4882], ["Si", 0.5, 0.1667, 0.4882], ["Si", 0.6667, 0.5, 0.4882], ["Si", 0.8333, 0.8333, 0.4882], ["Si", 0.6667, 1.0, 0.4882], ["Si", 0.8333, 0.3333, 0.4882], ["Si", 0.0, 0.6667, 0.4882], ["Si", 0.0, 0.1667, 0.4882], ["C", 0.1667, 0.6667, 0.4744], ["C", 0.3333, 0.0, 0.4744], ["C", 0.1667, 0.1667, 0.4744], ["C", 0.3333, 0.5, 0.4744], ["C", 0.5, 0.8333, 0.4744], ["C", 0.5, 0.3333, 0.4744], ["C", 0.6667, 0.6667, 0.4744], ["C", 0.8333, 0.0, 0.4744], ["C", 0.6667, 0.1667, 0.4744], ["C", 0.8333, 0.5, 0.4744], ["C", 0.0, 0.8333, 0.4744], ["C", 0.0, 0.3333, 0.4744], ["Si", 0.1667, 0.6667, 0.4332], ["Si", 0.3333, 0.0, 0.4332], ["Si", 0.1667, 0.1667, 0.4332], ["Si", 0.3333, 0.5, 0.4332], ["Si", 0.5, 0.8333, 0.4332], ["Si", 0.5, 0.3333, 0.4332], ["Si", 0.6667, 0.6667, 0.4332], ["Si", 0.8333, 0.0, 0.4332], ["Si", 0.6667, 0.1667, 0.4332], ["Si", 0.8333, 0.5, 0.4332], ["Si", 0.0, 0.8333, 0.4332], ["Si", 0.0, 0.3333, 0.4332], ["C", 1.0, 0.5, 0.4196], ["C", 0.1667, 0.8333, 0.4196], ["C", 0.0, 0.0, 0.4196], ["C", 0.1667, 0.3333, 0.4196], ["C", 0.3333, 0.6667, 0.4196], ["C", 0.3333, 0.1667, 0.4196], ["C", 0.5, 0.5, 0.4196], ["C", 0.6667, 0.8333, 0.4196], ["C", 0.5, 1.0, 0.4196], ["C", 0.6667, 0.3333, 0.4196], ["C", 0.8333, 0.6667, 0.4196], ["C", 0.8333, 0.1667, 0.4196], ["Si", 1.0, 0.5, 0.3783], ["Si", 0.1667, 0.8333, 0.3783], ["Si", 0.0, 0.0, 0.3783], ["Si", 0.1667, 0.3333, 0.3783], ["Si", 0.3333, 0.6667, 0.3783], ["Si", 0.3333, 0.1667, 0.3783], ["Si", 0.5, 0.5, 0.3783], ["Si", 0.6667, 0.8333, 0.3783], ["Si", 0.5, 1.0, 0.3783], ["Si", 0.6667, 0.3333, 0.3783], ["Si", 0.8333, 0.6667, 0.3783], ["Si", 0.8333, 0.1667, 0.3783], ["C", 0.1667, 0.6667, 0.3645], ["C", 0.3333, 0.0, 0.3645], ["C", 0.1667, 0.1667, 0.3645], ["C", 0.3333, 0.5, 0.3645], ["C", 0.5, 0.8333, 0.3645], ["C", 0.5, 0.3333, 0.3645], ["C", 0.6667, 0.6667, 0.3645], ["C", 0.8333, 0.0, 0.3645], ["C", 0.6667, 0.1667, 0.3645], ["C", 0.8333, 0.5, 0.3645], ["C", 0.0, 0.8333, 0.3645], ["C", 0.0, 0.3333, 0.3645], ["H", 0.1667, 0.6667, 0.3412], ["H", 0.3333, 0.0, 0.3412], ["H", 0.1667, 0.1667, 0.3412], ["H", 0.3333, 0.5, 0.3412], ["H", 0.5, 0.8333, 0.3412], ["H", 0.5, 0.3333, 0.3412], ["H", 0.6667, 0.6667, 0.3412], ["H", 0.8333, 0.0, 0.3412], ["H", 0.6667, 0.1667, 0.3412], ["H", 0.8333, 0.5, 0.3412], ["H", 0.0, 0.8333, 0.3412], ["H", 0.0, 0.3333, 0.3412], ["Si", 0.9989, 0.5001, 0.0008], ["Si", 0.1684, 0.8365, 0.9998], ["Si", 0.0001, 0.9977, 0.9991], ["Si", 0.169, 0.3338, 0.0005], ["Si", 0.3311, 0.6617, 0.9993], ["Si", 0.3327, 0.1627, 0.0001], ["Si", 0.4956, 0.5005, 0.9999], ["Si", 0.6678, 0.8302, 0.9993], ["Si", 0.4988, 0.9978, 0.0003], ["Si", 0.6671, 0.3327, 0.0017], ["Si", 0.8314, 0.6694, 0.9996], ["Si", 0.8344, 0.167, 0.0002], ["C", 0.1661, 0.6672, 0.0128], ["C", 0.3344, 0.999, 0.0146], ["C", 0.1658, 0.1642, 0.0132], ["C", 0.3321, 0.4993, 0.0148], ["C", 0.5002, 0.831, 0.0126], ["C", 0.4992, 0.3332, 0.013], ["C", 0.6646, 0.6649, 0.0139], ["C", 0.8338, 0.9998, 0.0129], ["C", 0.6667, 0.1649, 0.0139], ["C", 0.8328, 0.5019, 0.0137], ["C", 0.0001, 0.833, 0.0135], ["C", 1.0, 0.3333, 0.0138], ["Si", 0.1666, 0.6668, 0.0547], ["Si", 0.3334, 0.9997, 0.0553], ["Si", 0.1663, 0.1658, 0.0547], ["Si", 0.3333, 0.5002, 0.0553], ["Si", 0.5001, 0.8326, 0.0545], ["Si", 0.4997, 0.3335, 0.0548], ["Si", 0.6661, 0.6664, 0.0549], ["Si", 0.8335, 1.0, 0.0546], ["Si", 0.6666, 0.166, 0.0552], ["Si", 0.8333, 0.5009, 0.0551], ["Si", 0.0001, 0.8335, 0.0548], ["Si", 0.0001, 0.3333, 0.0551], ["C", 0.1667, 0.5, 0.0686], ["C", 0.3333, 0.8333, 0.0686], ["C", 0.1667, 1.0, 0.0686], ["C", 0.3333, 0.3333, 0.0686], ["C", 0.5, 0.6667, 0.0686], ["C", 0.5, 0.1667, 0.0686], ["C", 0.6667, 0.5, 0.0686], ["C", 0.8333, 0.8333, 0.0686], ["C", 0.6667, 1.0, 0.0686], ["C", 0.8333, 0.3333, 0.0686], ["C", 0.0, 0.6667, 0.0686], ["C", 0.0, 0.1667, 0.0686], ["Si", 0.1667, 0.5, 0.1099], ["Si", 0.3333, 0.8333, 0.1099], ["Si", 0.1667, 1.0, 0.1099], ["Si", 0.3333, 0.3333, 0.1099], ["Si", 0.5, 0.6667, 0.1099], ["Si", 0.5, 0.1667, 0.1099], ["Si", 0.6667, 0.5, 0.1099], ["Si", 0.8333, 0.8333, 0.1099], ["Si", 0.6667, 1.0, 0.1099], ["Si", 0.8333, 0.3333, 0.1099], ["Si", 0.0, 0.6667, 0.1099], ["Si", 0.0, 0.1667, 0.1099], ["C", 0.1667, 0.6667, 0.1237], ["C", 0.3333, 0.0, 0.1237], ["C", 0.1667, 0.1667, 0.1237], ["C", 0.3333, 0.5, 0.1237], ["C", 0.5, 0.8333, 0.1237], ["C", 0.5, 0.3333, 0.1237], ["C", 0.6667, 0.6667, 0.1237], ["C", 0.8333, 0.0, 0.1237], ["C", 0.6667, 0.1667, 0.1237], ["C", 0.8333, 0.5, 0.1237], ["C", 0.0, 0.8333, 0.1237], ["C", 0.0, 0.3333, 0.1237], ["Si", 0.1667, 0.6667, 0.1649], ["Si", 0.3333, 0.0, 0.1649], ["Si", 0.1667, 0.1667, 0.1649], ["Si", 0.3333, 0.5, 0.1649], ["Si", 0.5, 0.8333, 0.1649], ["Si", 0.5, 0.3333, 0.1649], ["Si", 0.6667, 0.6667, 0.1649], ["Si", 0.8333, 0.0, 0.1649], ["Si", 0.6667, 0.1667, 0.1649], ["Si", 0.8333, 0.5, 0.1649], ["Si", 0.0, 0.8333, 0.1649], ["Si", 0.0, 0.3333, 0.1649], ["C", 1.0, 0.5, 0.1785], ["C", 0.1667, 0.8333, 0.1785], ["C", 0.0, 0.0, 0.1785], ["C", 0.1667, 0.3333, 0.1785], ["C", 0.3333, 0.6667, 0.1785], ["C", 0.3333, 0.1667, 0.1785], ["C", 0.5, 0.5, 0.1785], ["C", 0.6667, 0.8333, 0.1785], ["C", 0.5, 1.0, 0.1785], ["C", 0.6667, 0.3333, 0.1785], ["C", 0.8333, 0.6667, 0.1785], ["C", 0.8333, 0.1667, 0.1785], ["Si", 1.0, 0.5, 0.2198], ["Si", 0.1667, 0.8333, 0.2198], ["Si", 0.0, 0.0, 0.2198], ["Si", 0.1667, 0.3333, 0.2198], ["Si", 0.3333, 0.6667, 0.2198], ["Si", 0.3333, 0.1667, 0.2198], ["Si", 0.5, 0.5, 0.2198], ["Si", 0.6667, 0.8333, 0.2198], ["Si", 0.5, 1.0, 0.2198], ["Si", 0.6667, 0.3333, 0.2198], ["Si", 0.8333, 0.6667, 0.2198], ["Si", 0.8333, 0.1667, 0.2198], ["C", 0.1667, 0.6667, 0.2336], ["C", 0.3333, 0.0, 0.2336], ["C", 0.1667, 0.1667, 0.2336], ["C", 0.3333, 0.5, 0.2336], ["C", 0.5, 0.8333, 0.2336], ["C", 0.5, 0.3333, 0.2336], ["C", 0.6667, 0.6667, 0.2336], ["C", 0.8333, 0.0, 0.2336], ["C", 0.6667, 0.1667, 0.2336], ["C", 0.8333, 0.5, 0.2336], ["C", 0.0, 0.8333, 0.2336], ["C", 0.0, 0.3333, 0.2336], ["H", 0.1667, 0.6667, 0.2569], ["H", 0.3333, 0.0, 0.2569], ["H", 0.1667, 0.1667, 0.2569], ["H", 0.3333, 0.5, 0.2569], ["H", 0.5, 0.8333, 0.2569], ["H", 0.5, 0.3333, 0.2569], ["H", 0.6667, 0.6667, 0.2569], ["H", 0.8333, 0.0, 0.2569], ["H", 0.6667, 0.1667, 0.2569], ["H", 0.8333, 0.5, 0.2569], ["H", 0.0, 0.8333, 0.2569], ["H", 0.0, 0.3333, 0.2569], ["O", 0.5908, 0.9956, 0.8112], ["O", 0.0801, 0.5047, 0.7761], ["O", 0.3249, 0.3567, 0.9181], ["O", 0.138, 0.8415, 0.6356], ["Nd", 0.545, 0.3762, 0.9257], ["O", 0.8244, 0.3534, 0.9118], ["Ge", 0.0055, 0.202, 0.8407], ["Nd", 0.1079, 0.9549, 0.7953], ["O", 0.3186, 0.6297, 0.6326], ["O", 0.3986, 0.3011, 0.6833], ["O", 0.4898, 0.4391, 0.8206], ["Ge", 0.2446, 0.2351, 0.6614], ["O", 0.5015, 0.511, 0.7372], ["O", 0.0073, 0.0098, 0.6313], ["O", 0.1333, 0.6984, 0.7315], ["Nd", 0.5697, 0.0097, 0.7419], ["Ge", 0.4791, 0.2826, 0.8047], ["O", 0.832, 0.0686, 0.8521], ["O", 0.8568, 0.8779, 0.7811], ["Nd", 0.9184, 0.5316, 0.6789], ["O", 0.0641, 0.1479, 0.81], ["Ge", 0.9762, 0.8514, 0.8805], ["O", 0.1298, 0.0669, 0.6801], ["O", 0.6469, 0.3771, 0.7858], ["O", 0.1176, 0.0159, 0.8947], ["O", 0.3398, 0.1762, 0.7814], ["Ge", 0.8407, 0.8385, 0.9421], ["O", 0.452, 0.6419, 0.9148], ["O", 0.1842, 0.5902, 0.682], ["O", 0.9324, 0.8676, 0.8443], ["Ge", 0.3423, 0.9988, 0.9444], ["O", 0.4792, 0.4995, 0.9645], ["O", 0.144, 0.9745, 0.7425], ["O", 0.3232, 0.6461, 0.964], ["Nd", 0.4237, 0.8105, 0.6708], ["O", 0.7653, 0.2297, 0.7606], ["O", 0.5642, 0.6931, 0.686], ["O", 0.6862, 0.3481, 0.6346], ["O", 0.1308, 0.2725, 0.8684], ["Ge", 0.0258, 0.8983, 0.6596], ["O", 0.0229, 0.4785, 0.6343], ["O", 0.6803, 0.3308, 0.9656], ["O", 0.5481, 0.9974, 0.8761], ["O", 0.5262, 0.3903, 0.8776], ["O", 0.8135, 0.3013, 0.6892], ["Ge", 0.6842, 0.6847, 0.656], ["Ge", 0.014, 0.608, 0.76], ["O", 0.4068, 0.6941, 0.8142], ["Ge", 0.7734, 0.8514, 0.7465], ["O", 0.2635, 0.8657, 0.8248], ["Ge", 0.1719, 0.4713, 0.6546], ["Nd", 0.342, 0.5093, 0.8713], ["O", 0.8366, 0.1811, 0.9636], ["O", 0.8455, 0.8485, 0.6732], ["O", 0.4888, 0.9977, 0.635], ["Nd", 0.5659, 0.2022, 0.6731], ["Nd", 0.1015, 0.6333, 0.915], ["O", 0.3534, 0.9537, 0.705], ["Ge", 0.8333, 0.3329, 0.9482], ["Ge", 0.7023, 0.3471, 0.752], ["O", 0.0721, 0.7575, 0.8742], ["Nd", 0.8635, 0.1002, 0.6798], ["O", 0.956, 0.3268, 0.826], ["Ge", 0.6298, 0.5024, 0.8494], ["Ge", 0.4074, 0.8593, 0.8071], ["O", 0.534, 0.5297, 0.6346], ["Nd", 0.7121, 0.8526, 0.824], ["Nd", 0.0701, 0.1873, 0.9187], ["O", 0.6263, 0.6622, 0.856], ["O", 0.189, 0.5966, 0.8678], ["O", 0.3361, 0.1487, 0.9647], ["O", 0.5588, 0.2482, 0.7284], ["O", 0.7053, 0.5639, 0.6859], ["O", 0.1798, 0.3398, 0.9654], ["O", 0.3237, 0.1725, 0.6335], ["O", 0.4804, 0.1765, 0.8336], ["O", 0.182, 0.8529, 0.964], ["Nd", 0.3217, 0.2461, 0.7315], ["O", 0.6812, 0.8291, 0.9636], ["O", 0.6545, 0.8181, 0.6339], ["Nd", 0.3532, 0.5979, 0.7642], ["O", 0.2085, 0.3532, 0.7537], ["O", 0.5922, 0.8066, 0.7571], ["O", 0.4916, 0.9957, 0.9642], ["O", 0.8441, 0.0325, 0.7339], ["Nd", 0.5673, 0.8901, 0.9186], ["Nd", 0.3264, 0.9955, 0.8726], ["O", 0.8274, 0.6832, 0.9641], ["O", 0.4352, 0.1308, 0.9167], ["O", 0.8489, 0.5123, 0.7391], ["O", 0.1611, 0.4593, 0.919], ["O", 0.3139, 0.8598, 0.9174], ["O", 0.8358, 0.162, 0.6337], ["O", 0.9919, 0.9876, 0.963], ["O", 0.197, 0.3405, 0.63], ["O", 0.8724, 0.7457, 0.9115], ["O", 0.3616, 0.8438, 0.7697], ["Ge", 0.1758, 0.8715, 0.7175], ["O", 0.8233, 0.9593, 0.9172], ["Nd", 0.0421, 0.5951, 0.8331], ["Nd", 0.9838, 0.2433, 0.7713], ["Nd", 0.7006, 0.1984, 0.8491], ["O", 0.0496, 0.7944, 0.6886], ["O", 0.6174, 0.0048, 0.6926], ["O", 0.1464, 0.3216, 0.6791], ["O", 0.8326, 0.6747, 0.6338], ["Ge", 0.6408, 0.6333, 0.7145], ["Ge", 0.3223, 0.5003, 0.9408], ["O", 0.7792, 0.4802, 0.8441], ["O", 0.9824, 0.4901, 0.9645], ["O", 0.9967, 0.7033, 0.7884]]}, "structure_after_r2scan": {"lattice_angstrom": [[9.228, 5.328, 0.0], [-9.228, 5.328, 0.0], [0.0, 0.0, 45.819]], "sites_fractional": [["Si", 0.0042, 0.499, 0.5995], ["Si", 0.1618, 0.8397, 0.6003], ["Si", 0.9986, 0.0012, 0.5968], ["Si", 0.1634, 0.3314, 0.5959], ["Si", 0.3331, 0.6625, 0.5974], ["Si", 0.3329, 0.1729, 0.5984], ["Si", 0.5087, 0.5055, 0.6003], ["Si", 0.6661, 0.8318, 0.5993], ["Si", 0.4978, 0.0004, 0.6012], ["Si", 0.6712, 0.3357, 0.6004], ["Si", 0.8339, 0.6675, 0.5982], ["Si", 0.8311, 0.1654, 0.6002], ["C", 0.167, 0.6701, 0.5857], ["C", 0.3314, 0.0022, 0.586], ["C", 0.1651, 0.1663, 0.5831], ["C", 0.3351, 0.4969, 0.5841], ["C", 0.4985, 0.8327, 0.5856], ["C", 0.5023, 0.3352, 0.5852], ["C", 0.668, 0.6676, 0.5839], ["C", 0.8293, 0.9981, 0.5843], ["C", 0.6629, 0.1642, 0.5853], ["C", 0.8364, 0.5004, 0.5854], ["C", 0.9971, 0.8328, 0.5836], ["C", 0.9959, 0.3312, 0.5838], ["Si", 0.1668, 0.6681, 0.544], ["Si", 0.3336, 0.0007, 0.5442], ["Si", 0.167, 0.1669, 0.5427], ["Si", 0.335, 0.4999, 0.5433], ["Si", 0.5003, 0.8341, 0.544], ["Si", 0.5013, 0.3345, 0.5439], ["Si", 0.6672, 0.6673, 0.5434], ["Si", 0.8326, 0.0001, 0.5435], ["Si", 0.6664, 0.1666, 0.5441], ["Si", 0.8345, 0.5003, 0.5439], ["Si", 0.9999, 0.8334, 0.5431], ["Si", 0.9988, 0.3331, 0.5432], ["C", 0.1667, 0.5, 0.5295], ["C", 0.3333, 0.8333, 0.5295], ["C", 0.1667, 1.0, 0.5295], ["C", 0.3333, 0.3333, 0.5295], ["C", 0.5, 0.6667, 0.5295], ["C", 0.5, 0.1667, 0.5295], ["C", 0.6667, 0.5, 0.5295], ["C", 0.8333, 0.8333, 0.5295], ["C", 0.6667, 1.0, 0.5295], ["C", 0.8333, 0.3333, 0.5295], ["C", 0.0, 0.6667, 0.5295], ["C", 0.0, 0.1667, 0.5295], ["Si", 0.1667, 0.5, 0.4882], ["Si", 0.3333, 0.8333, 0.4882], ["Si", 0.1667, 1.0, 0.4882], ["Si", 0.3333, 0.3333, 0.4882], ["Si", 0.5, 0.6667, 0.4882], ["Si", 0.5, 0.1667, 0.4882], ["Si", 0.6667, 0.5, 0.4882], ["Si", 0.8333, 0.8333, 0.4882], ["Si", 0.6667, 1.0, 0.4882], ["Si", 0.8333, 0.3333, 0.4882], ["Si", 0.0, 0.6667, 0.4882], ["Si", 0.0, 0.1667, 0.4882], ["C", 0.1667, 0.6667, 0.4744], ["C", 0.3333, 0.0, 0.4744], ["C", 0.1667, 0.1667, 0.4744], ["C", 0.3333, 0.5, 0.4744], ["C", 0.5, 0.8333, 0.4744], ["C", 0.5, 0.3333, 0.4744], ["C", 0.6667, 0.6667, 0.4744], ["C", 0.8333, 0.0, 0.4744], ["C", 0.6667, 0.1667, 0.4744], ["C", 0.8333, 0.5, 0.4744], ["C", 0.0, 0.8333, 0.4744], ["C", 0.0, 0.3333, 0.4744], ["Si", 0.1667, 0.6667, 0.4332], ["Si", 0.3333, 0.0, 0.4332], ["Si", 0.1667, 0.1667, 0.4332], ["Si", 0.3333, 0.5, 0.4332], ["Si", 0.5, 0.8333, 0.4332], ["Si", 0.5, 0.3333, 0.4332], ["Si", 0.6667, 0.6667, 0.4332], ["Si", 0.8333, 0.0, 0.4332], ["Si", 0.6667, 0.1667, 0.4332], ["Si", 0.8333, 0.5, 0.4332], ["Si", 0.0, 0.8333, 0.4332], ["Si", 0.0, 0.3333, 0.4332], ["C", 1.0, 0.5, 0.4196], ["C", 0.1667, 0.8333, 0.4196], ["C", 0.0, 0.0, 0.4196], ["C", 0.1667, 0.3333, 0.4196], ["C", 0.3333, 0.6667, 0.4196], ["C", 0.3333, 0.1667, 0.4196], ["C", 0.5, 0.5, 0.4196], ["C", 0.6667, 0.8333, 0.4196], ["C", 0.5, 1.0, 0.4196], ["C", 0.6667, 0.3333, 0.4196], ["C", 0.8333, 0.6667, 0.4196], ["C", 0.8333, 0.1667, 0.4196], ["Si", 1.0, 0.5, 0.3783], ["Si", 0.1667, 0.8333, 0.3783], ["Si", 0.0, 0.0, 0.3783], ["Si", 0.1667, 0.3333, 0.3783], ["Si", 0.3333, 0.6667, 0.3783], ["Si", 0.3333, 0.1667, 0.3783], ["Si", 0.5, 0.5, 0.3783], ["Si", 0.6667, 0.8333, 0.3783], ["Si", 0.5, 1.0, 0.3783], ["Si", 0.6667, 0.3333, 0.3783], ["Si", 0.8333, 0.6667, 0.3783], ["Si", 0.8333, 0.1667, 0.3783], ["C", 0.1667, 0.6667, 0.3645], ["C", 0.3333, 0.0, 0.3645], ["C", 0.1667, 0.1667, 0.3645], ["C", 0.3333, 0.5, 0.3645], ["C", 0.5, 0.8333, 0.3645], ["C", 0.5, 0.3333, 0.3645], ["C", 0.6667, 0.6667, 0.3645], ["C", 0.8333, 0.0, 0.3645], ["C", 0.6667, 0.1667, 0.3645], ["C", 0.8333, 0.5, 0.3645], ["C", 0.0, 0.8333, 0.3645], ["C", 0.0, 0.3333, 0.3645], ["H", 0.1667, 0.6667, 0.3412], ["H", 0.3333, 0.0, 0.3412], ["H", 0.1667, 0.1667, 0.3412], ["H", 0.3333, 0.5, 0.3412], ["H", 0.5, 0.8333, 0.3412], ["H", 0.5, 0.3333, 0.3412], ["H", 0.6667, 0.6667, 0.3412], ["H", 0.8333, 0.0, 0.3412], ["H", 0.6667, 0.1667, 0.3412], ["H", 0.8333, 0.5, 0.3412], ["H", 0.0, 0.8333, 0.3412], ["H", 0.0, 0.3333, 0.3412], ["Si", 0.9999, 0.5012, 0.0009], ["Si", 0.1685, 0.8363, 0.9997], ["Si", 0.0006, 0.9983, 0.9989], ["Si", 0.1692, 0.3327, 0.0001], ["Si", 0.3307, 0.6606, 0.9991], ["Si", 0.3338, 0.1629, 0.9999], ["Si", 0.4963, 0.4997, 0.9993], ["Si", 0.6675, 0.8303, 0.9989], ["Si", 0.4999, 0.9978, 0.0002], ["Si", 0.667, 0.3333, 0.0016], ["Si", 0.8322, 0.6702, 0.9993], ["Si", 0.8346, 0.1683, 0.9999], ["C", 0.1668, 0.6675, 0.0129], ["C", 0.3348, 0.9988, 0.0145], ["C", 0.1664, 0.1638, 0.0131], ["C", 0.3324, 0.4985, 0.0146], ["C", 0.4998, 0.8303, 0.0124], ["C", 0.4994, 0.3331, 0.013], ["C", 0.6645, 0.6647, 0.0137], ["C", 0.8337, 0.0003, 0.0125], ["C", 0.6667, 0.1652, 0.0138], ["C", 0.8331, 0.5022, 0.0137], ["C", 0.0006, 0.8334, 0.0135], ["C", 0.001, 0.3337, 0.0136], ["Si", 0.1668, 0.667, 0.0545], ["Si", 0.3336, 0.9998, 0.0551], ["Si", 0.1664, 0.1658, 0.0545], ["Si", 0.3335, 0.5001, 0.055], ["Si", 0.5001, 0.8324, 0.0543], ["Si", 0.4998, 0.3336, 0.0546], ["Si", 0.666, 0.6662, 0.0546], ["Si", 0.8335, 0.0002, 0.0543], ["Si", 0.6666, 0.1661, 0.055], ["Si", 0.8334, 0.5012, 0.0549], ["Si", 0.0003, 0.8335, 0.0546], ["Si", 0.0004, 0.3334, 0.0548], ["C", 0.1667, 0.5, 0.0686], ["C", 0.3333, 0.8333, 0.0686], ["C", 0.1667, 1.0, 0.0686], ["C", 0.3333, 0.3333, 0.0686], ["C", 0.5, 0.6667, 0.0686], ["C", 0.5, 0.1667, 0.0686], ["C", 0.6667, 0.5, 0.0686], ["C", 0.8333, 0.8333, 0.0686], ["C", 0.6667, 1.0, 0.0686], ["C", 0.8333, 0.3333, 0.0686], ["C", 0.0, 0.6667, 0.0686], ["C", 0.0, 0.1667, 0.0686], ["Si", 0.1667, 0.5, 0.1099], ["Si", 0.3333, 0.8333, 0.1099], ["Si", 0.1667, 1.0, 0.1099], ["Si", 0.3333, 0.3333, 0.1099], ["Si", 0.5, 0.6667, 0.1099], ["Si", 0.5, 0.1667, 0.1099], ["Si", 0.6667, 0.5, 0.1099], ["Si", 0.8333, 0.8333, 0.1099], ["Si", 0.6667, 1.0, 0.1099], ["Si", 0.8333, 0.3333, 0.1099], ["Si", 0.0, 0.6667, 0.1099], ["Si", 0.0, 0.1667, 0.1099], ["C", 0.1667, 0.6667, 0.1237], ["C", 0.3333, 0.0, 0.1237], ["C", 0.1667, 0.1667, 0.1237], ["C", 0.3333, 0.5, 0.1237], ["C", 0.5, 0.8333, 0.1237], ["C", 0.5, 0.3333, 0.1237], ["C", 0.6667, 0.6667, 0.1237], ["C", 0.8333, 0.0, 0.1237], ["C", 0.6667, 0.1667, 0.1237], ["C", 0.8333, 0.5, 0.1237], ["C", 0.0, 0.8333, 0.1237], ["C", 0.0, 0.3333, 0.1237], ["Si", 0.1667, 0.6667, 0.1649], ["Si", 0.3333, 0.0, 0.1649], ["Si", 0.1667, 0.1667, 0.1649], ["Si", 0.3333, 0.5, 0.1649], ["Si", 0.5, 0.8333, 0.1649], ["Si", 0.5, 0.3333, 0.1649], ["Si", 0.6667, 0.6667, 0.1649], ["Si", 0.8333, 0.0, 0.1649], ["Si", 0.6667, 0.1667, 0.1649], ["Si", 0.8333, 0.5, 0.1649], ["Si", 0.0, 0.8333, 0.1649], ["Si", 0.0, 0.3333, 0.1649], ["C", 1.0, 0.5, 0.1785], ["C", 0.1667, 0.8333, 0.1785], ["C", 0.0, 0.0, 0.1785], ["C", 0.1667, 0.3333, 0.1785], ["C", 0.3333, 0.6667, 0.1785], ["C", 0.3333, 0.1667, 0.1785], ["C", 0.5, 0.5, 0.1785], ["C", 0.6667, 0.8333, 0.1785], ["C", 0.5, 1.0, 0.1785], ["C", 0.6667, 0.3333, 0.1785], ["C", 0.8333, 0.6667, 0.1785], ["C", 0.8333, 0.1667, 0.1785], ["Si", 1.0, 0.5, 0.2198], ["Si", 0.1667, 0.8333, 0.2198], ["Si", 0.0, 0.0, 0.2198], ["Si", 0.1667, 0.3333, 0.2198], ["Si", 0.3333, 0.6667, 0.2198], ["Si", 0.3333, 0.1667, 0.2198], ["Si", 0.5, 0.5, 0.2198], ["Si", 0.6667, 0.8333, 0.2198], ["Si", 0.5, 1.0, 0.2198], ["Si", 0.6667, 0.3333, 0.2198], ["Si", 0.8333, 0.6667, 0.2198], ["Si", 0.8333, 0.1667, 0.2198], ["C", 0.1667, 0.6667, 0.2336], ["C", 0.3333, 0.0, 0.2336], ["C", 0.1667, 0.1667, 0.2336], ["C", 0.3333, 0.5, 0.2336], ["C", 0.5, 0.8333, 0.2336], ["C", 0.5, 0.3333, 0.2336], ["C", 0.6667, 0.6667, 0.2336], ["C", 0.8333, 0.0, 0.2336], ["C", 0.6667, 0.1667, 0.2336], ["C", 0.8333, 0.5, 0.2336], ["C", 0.0, 0.8333, 0.2336], ["C", 0.0, 0.3333, 0.2336], ["H", 0.1667, 0.6667, 0.2569], ["H", 0.3333, 0.0, 0.2569], ["H", 0.1667, 0.1667, 0.2569], ["H", 0.3333, 0.5, 0.2569], ["H", 0.5, 0.8333, 0.2569], ["H", 0.5, 0.3333, 0.2569], ["H", 0.6667, 0.6667, 0.2569], ["H", 0.8333, 0.0, 0.2569], ["H", 0.6667, 0.1667, 0.2569], ["H", 0.8333, 0.5, 0.2569], ["H", 0.0, 0.8333, 0.2569], ["H", 0.0, 0.3333, 0.2569], ["O", 0.5776, 0.9693, 0.8109], ["O", 0.0915, 0.4836, 0.773], ["O", 0.3257, 0.3554, 0.9172], ["O", 0.1395, 0.8512, 0.6353], ["Nd", 0.5365, 0.36, 0.926], ["O", 0.8256, 0.3735, 0.9127], ["Ge", 0.0055, 0.2018, 0.8409], ["Nd", 0.1084, 0.9393, 0.7981], ["O", 0.3287, 0.6361, 0.6328], ["O", 0.4185, 0.2479, 0.6879], ["O", 0.5006, 0.4322, 0.8209], ["Ge", 0.2832, 0.2434, 0.6661], ["O", 0.5152, 0.4964, 0.7386], ["O", 0.999, 0.0043, 0.6317], ["O", 0.0829, 0.6668, 0.7293], ["Nd", 0.5698, 0.9824, 0.7432], ["Ge", 0.4645, 0.2575, 0.8114], ["O", 0.8311, 0.0631, 0.8507], ["O", 0.8729, 0.8669, 0.781], ["Nd", 0.9419, 0.5424, 0.6795], ["O", 0.0556, 0.1383, 0.8099], ["Ge", 0.9812, 0.8485, 0.8805], ["O", 0.124, 0.087, 0.68], ["O", 0.6342, 0.2915, 0.7966], ["O", 0.1247, 0.0103, 0.8949], ["O", 0.3293, 0.1612, 0.7868], ["Ge", 0.8409, 0.8419, 0.9419], ["O", 0.4455, 0.6382, 0.9142], ["O", 0.1891, 0.5911, 0.6818], ["O", 0.947, 0.8661, 0.8435], ["Ge", 0.3435, 0.9946, 0.9444], ["O", 0.4797, 0.4943, 0.9637], ["O", 0.1716, 0.9686, 0.7445], ["O", 0.3196, 0.6398, 0.9638], ["Nd", 0.4416, 0.8056, 0.6713], ["O", 0.7709, 0.1921, 0.7632], ["O", 0.5718, 0.685, 0.6873], ["O", 0.6809, 0.3391, 0.6351], ["O", 0.1331, 0.2717, 0.8683], ["Ge", 0.0359, 0.91, 0.6606], ["O", 0.0266, 0.494, 0.6348], ["O", 0.6798, 0.3339, 0.9654], ["O", 0.5545, 0.9917, 0.8767], ["O", 0.5395, 0.4196, 0.8798], ["O", 0.845, 0.3057, 0.6894], ["Ge", 0.6915, 0.6812, 0.6569], ["Ge", 0.0105, 0.5832, 0.7628], ["O", 0.3921, 0.6616, 0.8155], ["Ge", 0.7853, 0.84, 0.7469], ["O", 0.2619, 0.8478, 0.8253], ["Ge", 0.1936, 0.4794, 0.6545], ["Nd", 0.3535, 0.5047, 0.8713], ["O", 0.8368, 0.1861, 0.9633], ["O", 0.8523, 0.8473, 0.674], ["O", 0.49, 0.9923, 0.6366], ["Nd", 0.6018, 0.1953, 0.675], ["Nd", 0.1063, 0.6304, 0.917], ["O", 0.3613, 0.9086, 0.7088], ["Ge", 0.8346, 0.3386, 0.9482], ["Ge", 0.7009, 0.3073, 0.7607], ["O", 0.0682, 0.7439, 0.8761], ["Nd", 0.873, 0.0942, 0.6802], ["O", 0.9554, 0.3283, 0.8278], ["Ge", 0.643, 0.5097, 0.8498], ["Ge", 0.3956, 0.8267, 0.8069], ["O", 0.5337, 0.5241, 0.6355], ["Nd", 0.7287, 0.8565, 0.8222], ["Nd", 0.0769, 0.1817, 0.9181], ["O", 0.6361, 0.6698, 0.8526], ["O", 0.1982, 0.5967, 0.8716], ["O", 0.3408, 0.1485, 0.9645], ["O", 0.5627, 0.2156, 0.7353], ["O", 0.7202, 0.5612, 0.6867], ["O", 0.181, 0.3328, 0.9649], ["O", 0.3273, 0.1876, 0.6335], ["O", 0.457, 0.1605, 0.8422], ["O", 0.1822, 0.8518, 0.9639], ["Nd", 0.3442, 0.2306, 0.7362], ["O", 0.6791, 0.828, 0.9631], ["O", 0.6545, 0.8125, 0.6348], ["Nd", 0.3641, 0.5739, 0.767], ["O", 0.2226, 0.3368, 0.7524], ["O", 0.6062, 0.7941, 0.7597], ["O", 0.4944, 0.9949, 0.964], ["O", 0.8605, 0.0198, 0.7331], ["Nd", 0.5676, 0.8858, 0.919], ["Nd", 0.3251, 0.9654, 0.8739], ["O", 0.8303, 0.6876, 0.9639], ["O", 0.43, 0.1216, 0.9158], ["O", 0.8274, 0.4828, 0.75], ["O", 0.1515, 0.4459, 0.9202], ["O", 0.3185, 0.8505, 0.919], ["O", 0.8217, 0.1516, 0.6348], ["O", 0.9939, 0.9901, 0.9627], ["O", 0.1521, 0.3269, 0.6314], ["O", 0.8689, 0.7496, 0.9109], ["O", 0.3578, 0.8068, 0.7688], ["Ge", 0.1836, 0.853, 0.7196], ["O", 0.8264, 0.9682, 0.9178], ["Nd", 0.0384, 0.5829, 0.8366], ["Nd", 0.999, 0.2279, 0.7696], ["Nd", 0.6889, 0.1763, 0.8439], ["O", 0.0728, 0.8117, 0.6881], ["O", 0.6343, 0.0013, 0.6932], ["O", 0.2608, 0.3875, 0.679], ["O", 0.8308, 0.6686, 0.634], ["Ge", 0.6501, 0.6225, 0.7157], ["Ge", 0.3221, 0.4957, 0.9404], ["O", 0.7852, 0.4763, 0.845], ["O", 0.9848, 0.4943, 0.9647], ["O", 0.0165, 0.6887, 0.7917]]}, "definitions": "The barrier for holes is the channel's valence edge less the insulator's, and that for electrons is the insulator's conduction edge less the channel's. By our own rule, the glass's valence edge passes over one filled level for every 20 anions, which in oxides usually puts it 0.2 to 0.7 eV under the highest, and with nitrogen can put it further. Its conduction edge passes over up to as many empty levels that are spread over fewer than ten atoms.", "notes_on_the_results": {"why_null": "Most of this design's stacks have no gap, so charge can cross their interfaces and pin the line-up. The mean barriers are left null, as are those of each stack with no gap."}, "run_times": ["r²SCAN and HSE06 on the channel's crystal in our DFT code (8 atoms): 8 s on 16 vCPUs (Intel Xeon).", "melt, quench and vibrations of the glass with PET-MAD, 6 runs (99 atoms): 1,148 to 1,833 s each on 4 vCPUs (AMD EPYC, Intel Xeon).", "r²SCAN relaxation of the glass in our DFT code, 6 runs (99 atoms): 255 to 538 s each on 16 vCPUs (AMD EPYC).", "levels of the glass in our DFT code, once with HSE06 and twice with dielectric-dependent PBE0, 6 runs (99 atoms): 263 to 742 s each on 16 vCPUs (AMD EPYC, Intel Xeon).", "melt and quench of the insulator on the channel with PET-MAD, 10 runs (279 atoms): 1,009 to 1,935 s each on 16 vCPUs (AMD EPYC).", "r²SCAN relaxation of the stack in our DFT code, 10 runs (375 atoms): 256 to 653 s each on 16 vCPUs (AMD EPYC, Intel Xeon)."]}